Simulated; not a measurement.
{"formula": "LuWO4Cl", "space_group": "P-1", "property": "Seebeck coefficient against doping and temperature", "of": {"carriers": "holes"}, "method": {"name": "Boltzmann equation at a constant relaxation time, on HSE06's bands with spin–orbit coupling, as our own script fitted them to its levels and r²SCAN's", "program": "The DFT code and BoltzTraP2 26.3.1", "known_error": "In our only tests with gaps over 1 eV in r²SCAN, on three oxides and TiCoSb, whose gaps reach 2.2 eV, it fell short of all 14 measured coefficients, typically by a third."}, "notes": ["BoltzTraP2 interpolated the bands from 360 k-points that symmetry leaves distinct, and misses further points near the edges by about 1 meV.", "Each mass is that of one parabolic band with as many holes and the same conductivity or Seebeck coefficient.", "While one sign of carrier conducts, the coefficient depends on how the relaxation time changes with energy, and not on its length. The second set of values has scattering in proportion to the density of states, which in doped crystals missed measurements by more, nearly always falling short, and sometimes had the wrong sign.", "The highest power factor is sought among the dopings of 10¹⁷ to 10²¹ per cm³ that give the coefficient the carriers' own sign, and leave the Fermi level within 0.5 eV of the gap.", "Doping only moves the Fermi level in the static crystal's bands, which is crude at 10²¹ per cm³. Phonon drag and polarons are left out, and whether the crystal can be so doped or so heated isn't calculated.", "The remaining notes are on the crystal's structure and ground state.", "In a wide-gap oxide of Ti, V, Nb, Ta, Mo or W, the gap in r²SCAN is typically 0 to 15% below the measured edge of absorption, by our tests."], "caution": "Some of these results are doubtful; see the notes after them.", "values": {"net_doping_per_cm3": [1e+18, 1e+19, 1e+20, 1e+21], "seebeck_coefficient_microvolt_per_K": {"300 K": [707, 508, 311, 113], "600 K": [748, 549, 350, 144], "900 K": [766, 568, 369, 164]}, "seebeck_coefficient_with_scattering_by_density_of_states_microvolt_per_K": {"300 K": [684, 487, 299, 140], "600 K": [758, 560, 361, 157], "900 K": [769, 570, 371, 162]}, "seebeck_coefficient_by_axis_microvolt_per_K": {"best conducting": {"300 K": [710, 512, 314, 114], "600 K": [748, 549, 350, 143], "900 K": [763, 564, 365, 159]}, "second": {"300 K": [622, 424, 227, 38], "600 K": [737, 539, 345, 207], "900 K": [876, 679, 484, 317]}, "third": {"300 K": [628, 430, 235, 59], "600 K": [747, 550, 355, 203], "900 K": [865, 668, 472, 300]}}, "conductivity_over_relaxation_time_1e18_per_ohm_m_s": {"300 K": [0.015, 0.15, 1.5, 15], "600 K": [0.014, 0.14, 1.4, 14], "900 K": [0.013, 0.13, 1.3, 12]}, "conductivity_over_relaxation_time_by_axis_1e18_per_ohm_m_s": {"best conducting": {"300 K": [0.044, 0.44, 4.4, 44], "600 K": [0.042, 0.42, 4.2, 40], "900 K": [0.037, 0.37, 3.7, 34]}, "second": {"300 K": [0.0013, 0.013, 0.12, 0.57], "600 K": [0.00076, 0.0076, 0.073, 0.58], "900 K": [0.00087, 0.0087, 0.087, 0.92]}, "third": {"300 K": [0.00053, 0.0053, 0.048, 0.25], "600 K": [0.00033, 0.0032, 0.032, 0.26], "900 K": [0.00037, 0.0037, 0.037, 0.39]}}, "fermi_level_below_the_valence_band_top_eV": {"300 K": [-0.15, -0.09, -0.02, 0.06], "600 K": [-0.34, -0.22, -0.1, 0.04], "900 K": [-0.55, -0.37, -0.19, 0.01]}, "conductivity_mass_in_electron_masses": {"300 K": [1.8, 1.8, 1.8, 1.9], "600 K": [2.0, 2.0, 2.0, 2.1], "900 K": [2.2, 2.2, 2.2, 2.4]}, "seebeck_mass_in_electron_masses": {"300 K": [5.2, 5.2, 5.2, 4.2], "600 K": [3.6, 3.6, 3.5, 2.9], "900 K": [2.8, 2.8, 2.7, 2.3]}, "highest_power_factor_over_relaxation_time_1e10_W_per_m_K2_s": {"300 K": 23, "600 K": 31, "900 K": 33}, "doping_at_that_power_factor_per_cm3": {"300 K": 5e+20, "600 K": 6e+20, "900 K": 7e+20}, "seebeck_coefficient_at_that_power_factor_microvolt_per_K": {"300 K": 174, "600 K": 187, "900 K": 193}, "gap_of_these_bands_eV": 4.77}, "structure": {"cell": {"a": 5.891, "b": 6.51, "c": 6.862, "alpha": 73.56, "beta": 76.96, "gamma": 70.64}, "sites": [["Lu", "2i", 0.2422, 0.2008, 0.3679], ["W", "2i", 0.3814, 0.3561, 0.7644], ["O", "2i", 0.0909, 0.5218, 0.701], ["O", "2i", 0.3594, 0.252, 0.0319], ["O", "2i", 0.4182, 0.4749, 0.3116], ["O", "2i", 0.4746, 0.1294, 0.6313], ["Cl", "2i", -0.0015, 0.0329, 0.7293]], "relaxed_in": "r²SCAN", "starting_structure": "a calculated one from the Materials Project"}, "ground_state": {"method": "r²SCAN", "program": "dft", "energy_above_hull_meV_per_atom": 0, "magnetic_order": "none"}, "notes_on_the_results": {"notes": ["The bands are r²SCAN's, corrected by a fit to HSE06's own levels at 40 k-points. Near the edges the fit misses a point that is left out of it by about 2 meV, on average.", "The bands have a gap of 4.77 eV, against a gap of 3.84 eV in r²SCAN with spin–orbit coupling.", "Within 0.3 eV of their top, the valence bands have maxima at the zone-boundary point k = (0, 0.5, 0) (one valley) and at Γ (one valley, 0.26 eV lower). Here k is in the reciprocal axes of the conventional cell. Valleys with a barrier of under 15 meV between them count as one.", "The values without an axis are for grains of all orientations side by side. In so low a symmetry the axes are the conductivity's principal ones, which are found anew at each doping and temperature. It can conduct under 5% as well along the second and along the third as it does at best, so the coefficient there is of little use."]}, "run_times": {"this_property": ["r²SCAN+SOC single point with band energies, 5 runs (14 atoms, 48 k-points): from 26 s (bands at 10 k-points) to 95 s (bands at 98 k-points) on 16 vCPUs (Intel Xeon), summing to 5.6 min.", "Gaussian-process model of a hybrid's correction to the bands, 3 runs: 1 s each on 4 vCPUs (AMD EPYC), summing to 3 s.", "HSE06+SOC single point with band energies, 2 runs (14 atoms, 18 k-points, light settings): 3.6 min (bands at 18 k-points) and 3.9 min (bands at 12 k-points) on 16 vCPUs (Intel Xeon).", "BoltzTraP2, band interpolation and Boltzmann transport (14 atoms, 10 bands, 360 irreducible k-points): 3 s on 4 vCPUs (AMD EPYC).", "BoltzTraP2, band interpolation and search for valleys (14 atoms, 10 bands, 360 irreducible k-points): 1 s on 4 vCPUs (AMD EPYC).", "Together these used 3.5 vCPU-hours."]}}